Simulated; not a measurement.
{"formula": "NaMoO2(PO4)", "space_group": "P2_1/c", "property": "effective masses", "method": {"name": "r²SCAN without spin–orbit coupling or phonons, as the bare bands' conductivity masses, averaged over each edge's carriers at 300 K", "program": "The DFT code and BoltzTraP2 26.3.1"}, "notes": ["A carrier's mass is the harmonic mean over directions.", "The distance to the next band is the least at one k-point, among the states within 0.1 eV of the edge.", "A density-of-states mass gives the effective density of states at 300 K, and can lie under the conductivity mass where a band isn't parabolic.", "Coordinates of k are in the reciprocal axes of the conventional cell.", "The remaining notes are on the crystal's structure and ground state.", "The gap in r²SCAN is typically 20 to 30% too narrow, by our tests."], "caution": "Some of these results are doubtful; see the notes after them.", "values": {"electron_mass_mₑ": 10, "electron_masses_by_direction_mₑ": {"at 4° from a": 5.2, "along b": 19, "at 4° from the normal to the ab plane": 22}, "electron_density_of_states_mass_mₑ": 13, "effective_density_of_conduction_states_at_300_K_per_cm3": 1.1e+21, "conduction_bottom_at": "zone-boundary point k = (0.5, 0, 0)", "distance_to_the_next_conduction_band_eV": 0.0, "hole_mass_mₑ": 10, "hole_masses_by_direction_mₑ": {"along a": 5.0, "along b": 17, "normal to the ab plane": 35}, "hole_density_of_states_mass_mₑ": 7.1, "effective_density_of_valence_states_at_300_K_per_cm3": 4.7e+20, "valence_top_at": "Γ", "distance_to_the_next_valence_band_eV": 0.0}, "structure": {"cell": {"a": 6.362, "b": 11.994, "c": 13.467, "beta": 116.48}, "sites": [["Na", "4e", 0.0718, 0.2033, 0.1121], ["Na", "4e", 0.388, 0.6736, 0.8497], ["Mo", "4e", 0.1445, 0.1039, 0.8863], ["Mo", "4e", 0.3828, 0.6057, 0.1318], ["P", "4e", 0.1856, 0.1129, 0.4353], ["P", "4e", 0.3639, 0.5423, 0.6226], ["O", "4e", 0.0241, 0.1682, 0.7582], ["O", "4e", 0.0728, 0.5757, 0.1259], ["O", "4e", 0.0981, 0.5345, 0.3578], ["O", "4e", 0.1465, 0.6185, 0.59], ["O", "4e", 0.2066, 0.2357, 0.4702], ["O", "4e", 0.2792, 0.6784, 0.0094], ["O", "4e", 0.2913, 0.0928, 0.3536], ["O", "4e", 0.2944, 0.0692, 0.0628], ["O", "4e", 0.3216, 0.0467, 0.5408], ["O", "4e", 0.472, 0.108, 0.914], ["O", "4e", 0.4632, 0.7051, 0.2334], ["O", "4e", 0.4859, 0.5265, 0.7479]], "relaxed_in": "r²SCAN", "starting_structure": "a calculated one from the Materials Project"}, "ground_state": {"method": "r²SCAN", "program": "dft", "energy_above_hull_meV_per_atom": 0, "magnetic_order": "none"}, "notes_on_the_results": {"on_the_method": {"known_error": "We have no test on bands as narrow as its electrons' and holes', whose masses depend strongly on the functional, and whose real carriers often hop as small polarons."}}, "run_times": {"this_property": ["r²SCAN single point with band energies, 5 runs (72 atoms, 12 k-points): from 84 s (bands at 190 k-points) to 6.5 min (bands at 320 k-points) on 16 vCPUs, summing to 16 min.", "BoltzTraP2, band interpolation and Boltzmann transport (72 atoms, 20 bands, 284 irreducible k-points): 5 s on 4 vCPUs (AMD EPYC).", "Together these used 4.1 vCPU-hours."]}}